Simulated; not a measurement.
{"formula": "Hf2Te3", "space_group": "R-3", "property": "relaxed structure and formation energy", "method": {"name": "r²SCAN+rVV10", "program": "dft", "known_error": "On compounds with a large volume per atom in our tests, it missed measured formation enthalpies by 0.06 eV per atom and volumes by 1.7% on average. Its competing phases and elements may have used any of our builds. Put on one zero, their energies agreed within 0.13 meV per atom in nine of ten, but about one magnetic run in fifty ended in another state."}, "notes": ["A learned potential took the relaxation's first steps, and DFT finished it. No distortion of lower symmetry was looked for, except any that an order of spins or orbitals brings, so the crystal may be unstable against one.", "The values with spin–orbit coupling rest on a further run, with no atom moved. All the others leave it out.", "The hull is built from a list of measured and predicted phases of these elements, in the same method. Most of those were relaxed by a learned potential and then loosely by DFT, which in a few left the potential's cell as it was.", "In our tests the cohesive energies of 22 transition metals missed by 0.4 eV per atom on average, and a compound carries its elements' errors in proportion.", "The states at the Fermi level are averaged over about 0.1 eV.", "A label such as Hf1 counts that element's sites, in the structure's order.", "The formation energy is relative to hcp Hf and trigonal Te.", "The relaxed crystal is itself among the listed phases, one from the Materials Project."], "values": {"formation_energy_eV_per_atom": -0.908, "energy_above_hull_meV_per_atom": 11, "cohesive_energy_eV_per_atom": 5.08, "band_gap_eV": 0.0, "states_at_fermi_level_per_eV_per_atom": 0.37, "unenhanced_sommerfeld_coefficient_mJ_per_K2_per_mol_of_atoms": 0.87, "density_g_per_cm3": 8.91, "volume_Å3_per_atom": 27.57, "magnetic_order": "none", "formation_energy_with_spin_orbit_eV_per_atom": -0.9, "band_gap_with_spin_orbit_eV": 0.0, "states_at_fermi_level_with_spin_orbit_per_eV_per_atom": 0.37, "dimensions_of_bonding": 3, "is_polar": false, "nearest_neighbours_Å": {"Hf–Te": 2.87}, "neighbours": {"Hf1": "6 Te at 2.87 Å and 2 Hf at 3.16 Å [HfTe₆ octahedron, angles 86 to 94°]", "Hf2": "6 Te at 2.87 Å [HfTe₆ octahedron]", "Hf3": "6 Te (3 at 2.91 and 3 at 2.92 Å) and 1 Hf at 3.16 Å [HfTe₆ octahedron, angles 84 to 93°]", "Te": "4 Hf (2 at 2.87, 1 at 2.91 and 1 at 2.92 Å)"}, "lowest_mixture_of_other_formulas": [{"formula": "Hf5Te8", "space_group": "C2/m", "share_of_atoms": 0.929, "formation_energy_eV_per_atom": -0.935, "structure_is_by_analogy": true}, {"formula": "Hf3Te2", "space_group": "I4/mmm", "share_of_atoms": 0.071, "formation_energy_eV_per_atom": -0.709, "structure_is_from": "the Materials Project"}], "energy_above_that_mixture_meV_per_atom": 11}, "structure": {"cell": {"a": 6.965, "c": 19.687}, "sites": [["Hf", "3a", 0, 0, 0], ["Hf", "3b", 0, 0, 0.5], ["Hf", "6c", 0, 0, 0.1605], ["Te", "18f", 0.0022, 0.3486, 0.9213]], "relaxed_in": "r²SCAN+rVV10", "before_relaxation": {"source": "a calculated one from the Materials Project", "space_group": "R-3", "cell": {"a": 7.006, "c": 19.792}, "sites": [["Hf", "3a", 0, 0, 0], ["Hf", "3b", 0, 0, 0.5], ["Hf", "6c", 0, 0, 0.1605], ["Te", "18f", 0.0019, 0.3463, 0.9204]]}}, "notes_on_the_results": {"notes": ["Through its 6 Te, Hf1 shares faces with 2 Hf, and corners with 12 Hf (Hf–Te–Hf 129 to 131°). Through its 6 Te, Hf2 shares edges with 6 Hf, and corners with 6 Hf (Hf–Te–Hf 129°). Through its 6 Te, Hf3 shares a face with 1 Hf, edges with 6 Hf, and corners with 3 Hf (Hf–Te–Hf 131°).", "Another structure of this formula, one built by analogy with a form of Ti₂Te₃, in space group P-1, lies 6 meV per atom above the crystal.", "No lower state came from starting with parallel or opposed spins."]}, "run_times": {"relaxation_and_ground_state": ["r²SCAN+rVV10 single point, 3 runs (10 atoms): from 13 s (5×5×5 k-mesh, light settings) to 19 s (128 k-points, light settings) on 4 vCPUs (AMD EPYC), summing to 51 s.", "r²SCAN+rVV10 single point, 9 runs: from 7 s (10 atoms, 5×5×5 k-mesh, spin-polarised, light settings) to 31 s (20 atoms, 64 k-points, spin-polarised, light settings) on 16 vCPUs (AMD EPYC), summing to 2.1 min.", "r²SCAN+rVV10 relaxation (10 atoms, 162 k-points, 6 steps): 16 s on 16 vCPUs (AMD EPYC).", "r²SCAN+rVV10 single point with band energies (10 atoms, 196 k-points, bands at 138 k-points): 20 s on 16 vCPUs (AMD EPYC).", "r²SCAN+rVV10 single point with density of states (10 atoms, 81 k-points, 648-point k-mesh for the density of states): 12 s on 16 vCPUs (AMD EPYC).", "r²SCAN+rVV10+SOC single point with density of states (10 atoms, 81 k-points, 648-point k-mesh for the density of states): 35 s on 16 vCPUs (AMD EPYC).", "Together these used 59 vCPU-minutes."]}}